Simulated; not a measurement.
{"formula": "Cr2VS4", "space_group": "Pbam", "property": "band gap", "method": {"name": "HSE06, without phonons or spin–orbit coupling", "program": "dft", "known_error": "In our tests HSE06 left no gap in two magnets that are measured to have one of about 1 eV or more."}, "notes": ["The calculation keeps the crystal's symmetry, so it could miss a gap that needs orbitals or charges to order, or atoms to pair.", "The remaining notes are on the crystal's structure and ground state.", "Without a U, r²SCAN can turn an insulating sulfide or selenide with moments into a metal, as r²SCAN did GaV₄S₈ in our tests, though most such metals had no gap in HSE06 either.", "r²SCAN can give a metal moments that are too large, or that the real one lacks, and can choose the wrong order."], "caution": "The crystal's structure or ground state is in some doubt; see the notes after the results.", "structure": {"cell": {"a": 5.756, "b": 12.076, "c": 3.402}, "sites": [["Cr", "4g", 0.0088, 0.2537, 0], ["V", "2b", 0, 0, 0.5], ["S", "4g", 0.2277, 0.9075, 0], ["S", "4h", 0.2452, 0.6661, 0.5]], "relaxed_in": "r²SCAN", "starting_structure": "a calculated one from the Alexandria database"}, "values": {"band_gap_eV": 0.0}, "ground_state": {"method": "r²SCAN", "program": "dft", "energy_above_hull_meV_per_atom": 70, "band_gap_eV": 0.0, "magnetic_order": "antiferromagnetic"}, "notes_on_the_results": {"notes": ["The bands touch, cross or nearly do, so any gap is under 0.05 eV.", "The band edges aren't followed once the gap has closed, so how far the bands overlap or have crossed is unknown.", "The remaining notes are on the crystal's structure and ground state.", "The crystal lies 70 meV per atom above another structure of this formula, one from the Materials Project in space group C2/m.", "In its magnetic order, a distortion shifts atoms by up to 0.05 Å, which is averaged out in the structure that is given."]}, "run_times": {"this_property": ["HSE06 single point with band energies, 2 runs (28 atoms, 32 k-points, bands at 2 k-points, spin-polarised): 2.8 to 3.2 min each on 32 vCPUs (Intel Xeon).", "PBEsol+U single point, 6 runs (28 atoms, 8 k-points, spin-polarised): 23 to 37 s each on 4 vCPUs (Intel Xeon), summing to 2.7 min.", "PBEsol+U search for the lowest filling of the orbitals (28 atoms, 8 k-points, spin-polarised, light settings): 16 min on 4 vCPUs (Intel Xeon).", "Together these used 4.4 vCPU-hours."]}}